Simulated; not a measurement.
{"material": "amorphous Al₀.₇Hf₀.₃O₁.₂N₀.₃ on monolayer MoS₂", "family": "amorphous insulators on monolayer channels", "design": {"channel": "MoS2", "host": "Al", "guest": "Hf", "share": 0.3, "nitrogen": 0.2}, "what": "one periodic stack of amorphous Al₀.₇Hf₀.₃O₁.₂N₀.₃ and monolayer MoS₂, with two interfaces", "formula": "Al37Hf16Mo12H8N17O66S24", "method": "A stack is periodic, with one perfect trigonal prismatic sheet of 12 formula units between the two faces of a film of the insulator. The film was melted and quenched alone by the learned potential PET-MAD, with every mass set to 25 u, and four hydrogens on each face, which extra anions balance (two H₂O in an oxide). Restraints kept it within 21 Å, the anions apart, and each hydrogen on an anion near its face. That potential, with D3's dispersion, laid the sheet on the film and set the stack's height. Then r²SCAN+rVV10 relaxed its atoms for up to about eight steps at Γ, and r²SCAN at one other k-point lined up the sheet and the film's middle by the potentials at their atoms. The insulator's edges are medians over 6 cells of the glass alone, which PET-MAD quenched and r²SCAN relaxed. They are from PBE0 with 1/ε∞ of exact exchange, in one snapshot of PET-MAD's zero-point and 300 K vibrations. The sheet is cut from the 2H crystal, as r²SCAN+rVV10 relaxes that. Its edges are the free sheet's in HSE06, each moved as spin–orbit coupling moves r²SCAN's. The code is our DFT code, but for the crystal, the spin–orbit shifts and the glass's ε∞, which are VASP's.", "check_against_measurements": {"summary": "This method failed its check, against 20 barriers for holes by photoemission on MoS₂ and WS₂ of one or more layers. A change of insulator was 1.31 eV off (root mean square), where 0.5 was allowed and predicting no change gives 1.28. The values were 1.0 eV off, and the worst, one each of TiO₂ and ZnO, 2.5 eV. Three changes of channel on silica were 0.95 eV off, against 0.57. Six conduction edges by internal photoemission were from 0.4 eV too low to 1.4 eV too high. These figures are from before hydrogen was tethered to the anions in the melt. The channel's gap, which the barrier for electrons subtracts, is unchecked, as are the density, the permittivity and the bonds.", "properties": {}}, "caveats": ["The barriers rest on the dipoles of the film's faces, which the potential and the assumed amount of hydrogen set, and the standard errors leave that out. The potential feels no long-range field, and nothing keeps a film unpolarised. So a stack's barriers are for the film's middle, between faces whose own can differ by 2 eV. An insulator that is grown on a sheet may meet it quite differently, and its screening of the sheet's gap isn't included.", "A stack has a gap if r²SCAN gives it over 0.3 eV at its one k-point. The others are averaged in, and the mean is unsound if they are the majority.", "By our own rule, a cell is partly crystallised if its cations' strongest Bragg peak is over half a perfect crystal's. Glassy ones have 0.15 to 0.4 of it, and some lie between.", "The hybrid's gaps of these glasses can miss those of real films by about 2 eV either way. Silica's is 9.9 eV against a measured 8.9 (Afanas'ev and Stesmans, 2000).", "The quick quench leaves defects in some films, such as molecules of water, or silicon with under four anions."], "against_photoemission": "This very pair wasn't compared. In the check's Al₀.₇₁Hf₀.₂₉O₁.₆₅ on multilayer MoS₂, the barrier for holes is 0.25 eV below one group's measured value. Nitrogen moves the valence edge, and this design may miss by another amount.", "this_stack": {"electron_barrier_ev": 2.097, "hole_barrier_ev": 1.176, "r2scan_gap_at_one_k_point_ev": 1.853}, "mean_of_all_stacks": {"electron_barrier_ev": 2.07, "hole_barrier_ev": 1.207, "percent_with_a_gap": 100.0}, "partly_crystallised": false, "strongest_bragg_peak_of_the_cations": 0.227, "closest_pair_across_without_hydrogen": {"atoms": "S–Al", "angstrom": 2.5}, "hydrogens_on_no_anion": 0, "oxygens_with_two_or_more_hydrogens": 0, "quench_ps": 14.4, "structure_from_learned_potential": {"lattice_angstrom": [[11.0, 0.0, 0.0], [-5.5, 9.526, 0.0], [0.0, 0.0, 23.727]], "sites_fractional": [["Mo", 0.1866, 0.6243, 0.0579], ["S", 0.8513, 0.2917, 0.9895], ["S", 0.8532, 0.2879, 0.1197], ["Mo", 0.3524, 0.9566, 0.0571], ["S", 0.0211, 0.6247, 0.993], ["S", 0.0182, 0.6227, 0.1235], ["Mo", 0.1869, 0.1227, 0.0557], ["S", 0.852, 0.7844, 0.9927], ["S", 0.8517, 0.791, 0.1233], ["Mo", 0.353, 0.4567, 0.0571], ["S", 0.0174, 0.1166, 0.9889], ["S", 0.0182, 0.1235, 0.1201], ["Mo", 0.5189, 0.7891, 0.0575], ["S", 0.1886, 0.4601, 0.9914], ["S", 0.1828, 0.4537, 0.1213], ["Mo", 0.5189, 0.2904, 0.0569], ["S", 0.1851, 0.9539, 0.9914], ["S", 0.1857, 0.9586, 0.1223], ["Mo", 0.6849, 0.6227, 0.0581], ["S", 0.3542, 0.2915, 0.9911], ["S", 0.3509, 0.2889, 0.1224], ["Mo", 0.8503, 0.9531, 0.0556], ["S", 0.5199, 0.6235, 0.992], ["S", 0.5178, 0.6231, 0.1234], ["Mo", 0.6854, 0.1225, 0.0552], ["S", 0.3539, 0.7899, 0.9929], ["S", 0.3532, 0.7916, 0.1233], ["Mo", 0.852, 0.457, 0.0567], ["S", 0.5181, 0.1233, 0.991], ["S", 0.5205, 0.1236, 0.1219], ["Mo", 0.0188, 0.7895, 0.058], ["S", 0.6852, 0.4581, 0.9917], ["S", 0.6855, 0.456, 0.123], ["Mo", 0.0185, 0.2891, 0.054], ["S", 0.6833, 0.954, 0.9905], ["S", 0.687, 0.9578, 0.1213], ["O", 0.818, 0.4286, 0.3349], ["N", 0.1997, 0.3381, 0.6652], ["Al", 0.8247, 0.862, 0.3434], ["O", 0.8533, 0.4343, 0.7831], ["Al", 0.9078, 0.6199, 0.3221], ["O", 0.9713, 0.1012, 0.7339], ["O", 0.4647, 0.0612, 0.7801], ["O", 0.0955, 0.2317, 0.4583], ["O", 0.5003, 0.2374, 0.3648], ["Al", 0.0199, 0.4754, 0.7641], ["O", 0.261, 0.0017, 0.2492], ["O", 0.848, 0.2527, 0.5071], ["O", 0.9352, 0.9946, 0.5263], ["Al", 0.4391, 0.3542, 0.3834], ["Al", 0.2798, 0.3558, 0.4715], ["O", 0.8684, 0.3372, 0.2377], ["Al", 0.3645, 0.0552, 0.3723], ["N", 0.8887, 0.135, 0.8575], ["O", 0.4021, 0.9239, 0.3484], ["Al", 0.9779, 0.2969, 0.2719], ["Al", 0.2693, 0.8715, 0.4903], ["Hf", 0.0061, 0.2285, 0.5346], ["O", 0.1689, 0.2304, 0.8698], ["O", 0.0899, 0.5081, 0.4684], ["O", 0.1705, 0.6298, 0.777], ["O", 0.2771, 0.0388, 0.5258], ["N", 0.6893, 0.7035, 0.4792], ["Hf", 0.3053, 0.4883, 0.3039], ["Hf", 0.3196, 0.8136, 0.6197], ["Al", 0.7717, 0.4694, 0.8421], ["Al", 0.9999, 0.0664, 0.8866], ["N", 0.511, 0.6427, 0.5825], ["O", 0.4812, 0.8145, 0.6843], ["N", 0.9205, 0.6331, 0.8712], ["Hf", 0.0985, 0.8781, 0.6933], ["O", 0.8969, 0.9686, 0.4078], ["Al", 0.2891, 0.7038, 0.8357], ["Hf", 0.5747, 0.973, 0.7523], ["N", 0.6637, 0.9448, 0.4827], ["Hf", 0.079, 0.1476, 0.3755], ["O", 0.1996, 0.7338, 0.5503], ["O", 0.2799, 0.5463, 0.8657], ["O", 0.6949, 0.7562, 0.288], ["Al", 0.5379, 0.1277, 0.8512], ["O", 0.3595, 0.3634, 0.7948], ["N", 0.1854, 0.0195, 0.3699], ["Al", 0.0636, 0.8267, 0.3921], ["O", 0.7788, 0.5648, 0.2645], ["Al", 0.7737, 0.3663, 0.5031], ["O", 0.4258, 0.7718, 0.7867], ["N", 0.4041, 0.2431, 0.6267], ["O", 0.5497, 0.2954, 0.7368], ["O", 0.2446, 0.3137, 0.5476], ["O", 0.8906, 0.5198, 0.5434], ["O", 0.3727, 0.0974, 0.8739], ["Al", 0.726, 0.6021, 0.4242], ["O", 0.9691, 0.411, 0.6947], ["O", 0.2426, 0.7898, 0.8818], ["Hf", 0.838, 0.5747, 0.623], ["O", 0.8427, 0.0936, 0.5926], ["O", 0.5908, 0.997, 0.8506], ["Al", 0.6341, 0.577, 0.2933], ["O", 0.5822, 0.0989, 0.6809], ["Al", 0.1109, 0.4375, 0.6509], ["Hf", 0.5678, 0.9689, 0.4088], ["N", 0.0985, 0.7554, 0.3179], ["O", 0.2483, 0.6079, 0.3613], ["O", 0.7393, 0.344, 0.627], ["O", 0.1514, 0.3944, 0.253], ["Al", 0.2279, 0.3832, 0.8287], ["O", 0.5053, 0.5675, 0.6891], ["Al", 0.1286, 0.1606, 0.6921], ["N", 0.4863, 0.8917, 0.5686], ["N", 0.0656, 0.0169, 0.6356], ["O", 0.0685, 0.9742, 0.848], ["O", 0.282, 0.8608, 0.7115], ["O", 0.0696, 0.4235, 0.5785], ["Al", 0.6888, 0.318, 0.3826], ["Hf", 0.2587, 0.1337, 0.823], ["Al", 0.0658, 0.5571, 0.5336], ["N", 0.2216, 0.0841, 0.7362], ["Hf", 0.4984, 0.7449, 0.5101], ["Hf", 0.3731, 0.416, 0.6174], ["O", 0.0305, 0.7029, 0.6498], ["O", 0.6882, 0.1663, 0.3993], ["Al", 0.5865, 0.8367, 0.2865], ["Al", 0.2463, 0.5998, 0.4342], ["N", 0.2744, 0.3445, 0.3699], ["O", 0.5805, 0.2739, 0.2468], ["Al", 0.2377, 0.0863, 0.5917], ["O", 0.2391, 0.6181, 0.6623], ["O", 0.7657, 0.166, 0.7551], ["O", 0.9793, 0.9681, 0.3024], ["N", 0.8673, 0.7205, 0.3757], ["Al", 0.7547, 0.3882, 0.2607], ["O", 0.5953, 0.517, 0.3691], ["Hf", 0.4058, 0.1076, 0.7008], ["Al", 0.9229, 0.1898, 0.7831], ["O", 0.6311, 0.4778, 0.5765], ["Al", 0.1244, 0.9409, 0.2962], ["N", 0.5953, 0.2196, 0.5299], ["Al", 0.4322, 0.1674, 0.4904], ["O", 0.4112, 0.3049, 0.4594], ["Al", 0.8872, 0.941, 0.6001], ["Al", 0.8401, 0.9202, 0.7273], ["O", 0.7415, 0.5215, 0.6972], ["Al", 0.3119, 0.7166, 0.7264], ["N", 0.6902, 0.5787, 0.8144], ["O", 0.7505, 0.8687, 0.6627], ["Al", 0.2729, 0.756, 0.3187], ["Al", 0.8104, 0.9031, 0.472], ["O", 0.0754, 0.3583, 0.7908], ["O", 0.3663, 0.7816, 0.4577], ["N", 0.3928, 0.7157, 0.273], ["Al", 0.7271, 0.9617, 0.8541], ["O", 0.3566, 0.5437, 0.4689], ["O", 0.8193, 0.8838, 0.8837], ["O", 0.6632, 0.2986, 0.8642], ["O", 0.9696, 0.2084, 0.3316], ["O", 0.6663, 0.9875, 0.2464], ["O", 0.6439, 0.8804, 0.3588], ["O", 0.4098, 0.0303, 0.4443], ["O", 0.9289, 0.8284, 0.746], ["Hf", 0.6696, 0.0706, 0.5498], ["Hf", 0.8696, 0.7618, 0.8331], ["O", 0.2793, 0.9733, 0.6306], ["O", 0.8227, 0.7443, 0.5914], ["Hf", 0.5614, 0.4801, 0.7514], ["Hf", 0.7403, 0.3161, 0.7106], ["Al", 0.5781, 0.3025, 0.5934], ["O", 0.7217, 0.9073, 0.7804], ["Al", 0.5684, 0.7312, 0.6526], ["O", 0.1162, 0.7888, 0.4531], ["O", 0.7307, 0.4364, 0.4424], ["O", 0.4644, 0.4779, 0.2697], ["Al", 0.6671, 0.6406, 0.5516], ["H", 0.6219, 0.042, 0.2391], ["H", 0.5195, 0.3133, 0.2464], ["H", 0.3829, 0.7167, 0.2303], ["H", 0.3259, 0.0949, 0.2364], ["H", 0.0146, 0.6576, 0.8876], ["H", 0.2803, 0.8904, 0.8829], ["H", 0.8842, 0.2123, 0.8794], ["H", 0.2698, 0.5349, 0.9067]]}, "structure_after_r2scan": {"lattice_angstrom": [[11.0, 0.0, 0.0], [-5.5, 9.526, 0.0], [0.0, 0.0, 23.727]], "sites_fractional": [["Mo", 0.2145, 0.5874, 0.0584], ["S", 0.8788, 0.2553, 0.9915], ["S", 0.8837, 0.2531, 0.1228], ["Mo", 0.3809, 0.9211, 0.0575], ["S", 0.0484, 0.5871, 0.9926], ["S", 0.0481, 0.5878, 0.1246], ["Mo", 0.2151, 0.0872, 0.0561], ["S", 0.8804, 0.7522, 0.9923], ["S", 0.8818, 0.7556, 0.1241], ["Mo", 0.3818, 0.4203, 0.0578], ["S", 0.0435, 0.0832, 0.9893], ["S", 0.0479, 0.0876, 0.1215], ["Mo", 0.5478, 0.7536, 0.0589], ["S", 0.217, 0.4233, 0.9919], ["S", 0.2131, 0.4181, 0.123], ["Mo", 0.5479, 0.2546, 0.0579], ["S", 0.2142, 0.9196, 0.9916], ["S", 0.2146, 0.9219, 0.1229], ["Mo", 0.7151, 0.5878, 0.0585], ["S", 0.3835, 0.256, 0.9914], ["S", 0.3794, 0.2522, 0.1234], ["Mo", 0.879, 0.919, 0.057], ["S", 0.5488, 0.5881, 0.9923], ["S", 0.5475, 0.5862, 0.1246], ["Mo", 0.714, 0.0876, 0.0581], ["S", 0.3825, 0.7535, 0.993], ["S", 0.3808, 0.7548, 0.1239], ["Mo", 0.8818, 0.4211, 0.0584], ["S", 0.5479, 0.0883, 0.9918], ["S", 0.5475, 0.088, 0.1239], ["Mo", 0.048, 0.7542, 0.0579], ["S", 0.7156, 0.4223, 0.9926], ["S", 0.7151, 0.4209, 0.124], ["Mo", 0.0472, 0.2539, 0.0556], ["S", 0.7103, 0.92, 0.9926], ["S", 0.7159, 0.9212, 0.1239], ["O", 0.8037, 0.4418, 0.3322], ["N", 0.1936, 0.3429, 0.664], ["Al", 0.8119, 0.876, 0.3426], ["O", 0.8482, 0.4357, 0.7831], ["Al", 0.8952, 0.6354, 0.3186], ["O", 0.9685, 0.1036, 0.7349], ["O", 0.4629, 0.0666, 0.7809], ["O", 0.0827, 0.2403, 0.4583], ["O", 0.4899, 0.2531, 0.364], ["Al", 0.0161, 0.4772, 0.7654], ["O", 0.2303, 0.0469, 0.2395], ["O", 0.8426, 0.2645, 0.5081], ["O", 0.9281, 0.0048, 0.5264], ["Al", 0.4274, 0.3689, 0.3828], ["Al", 0.2679, 0.3712, 0.4675], ["O", 0.8407, 0.3388, 0.2356], ["Al", 0.3538, 0.0716, 0.3732], ["N", 0.8889, 0.1318, 0.8587], ["O", 0.3902, 0.9417, 0.3469], ["Al", 0.9583, 0.3137, 0.2725], ["Al", 0.2591, 0.8847, 0.4893], ["Hf", 0.0003, 0.2386, 0.5351], ["O", 0.168, 0.2272, 0.8695], ["O", 0.0801, 0.5206, 0.468], ["O", 0.1669, 0.6325, 0.7784], ["O", 0.2688, 0.0483, 0.5257], ["N", 0.6813, 0.7176, 0.479], ["Hf", 0.2876, 0.504, 0.3049], ["Hf", 0.3134, 0.8185, 0.6191], ["Al", 0.7669, 0.468, 0.8427], ["Al", 0.0012, 0.061, 0.8853], ["N", 0.5035, 0.6551, 0.5826], ["O", 0.4772, 0.8222, 0.6849], ["N", 0.9192, 0.6303, 0.8712], ["Hf", 0.0954, 0.8824, 0.693], ["O", 0.8847, 0.9821, 0.4073], ["Al", 0.2873, 0.7034, 0.8366], ["Hf", 0.5732, 0.9778, 0.7526], ["N", 0.6556, 0.9596, 0.4827], ["Hf", 0.0639, 0.1611, 0.3746], ["O", 0.1924, 0.7441, 0.5492], ["O", 0.2798, 0.5448, 0.8648], ["O", 0.6807, 0.7698, 0.2878], ["Al", 0.5351, 0.1259, 0.8528], ["O", 0.3588, 0.3634, 0.7948], ["N", 0.175, 0.0364, 0.3674], ["Al", 0.0531, 0.8426, 0.3891], ["O", 0.7603, 0.5757, 0.2625], ["Al", 0.7671, 0.3764, 0.5011], ["O", 0.4223, 0.7771, 0.787], ["N", 0.3958, 0.2492, 0.6257], ["O", 0.5488, 0.301, 0.7354], ["O", 0.2392, 0.3352, 0.5452], ["O", 0.8814, 0.5287, 0.5429], ["O", 0.3697, 0.0926, 0.8765], ["Al", 0.7174, 0.6168, 0.4233], ["O", 0.9657, 0.4153, 0.6955], ["O", 0.2503, 0.7879, 0.8872], ["Hf", 0.8303, 0.5844, 0.6222], ["O", 0.8363, 0.1023, 0.5934], ["O", 0.5914, 0.9983, 0.8516], ["Al", 0.6177, 0.5904, 0.293], ["O", 0.5807, 0.1042, 0.6814], ["Al", 0.1064, 0.4449, 0.6508], ["Hf", 0.5582, 0.9854, 0.4095], ["N", 0.0869, 0.7743, 0.3139], ["O", 0.2361, 0.6262, 0.3615], ["O", 0.7309, 0.3514, 0.6267], ["O", 0.1314, 0.4189, 0.2541], ["Al", 0.2252, 0.3803, 0.8284], ["O", 0.502, 0.5751, 0.6895], ["Al", 0.1254, 0.1664, 0.6924], ["N", 0.4794, 0.9038, 0.5681], ["N", 0.061, 0.0223, 0.6357], ["O", 0.0709, 0.971, 0.8465], ["O", 0.2751, 0.865, 0.7122], ["O", 0.0624, 0.4352, 0.579], ["Al", 0.6782, 0.3335, 0.3819], ["Hf", 0.2615, 0.1335, 0.8231], ["Al", 0.0572, 0.5662, 0.534], ["N", 0.2202, 0.0902, 0.7356], ["Hf", 0.4902, 0.7575, 0.5097], ["Hf", 0.367, 0.4246, 0.6152], ["O", 0.0246, 0.7085, 0.6481], ["O", 0.6782, 0.1834, 0.401], ["Al", 0.574, 0.8521, 0.2856], ["Al", 0.2368, 0.6176, 0.4345], ["N", 0.2616, 0.3628, 0.3729], ["O", 0.5562, 0.2827, 0.2457], ["Al", 0.2318, 0.0896, 0.5929], ["O", 0.2356, 0.6241, 0.6628], ["O", 0.764, 0.1693, 0.7559], ["O", 0.9652, 0.9846, 0.3021], ["N", 0.8563, 0.7345, 0.3735], ["Al", 0.7322, 0.3977, 0.2585], ["O", 0.584, 0.5314, 0.3688], ["Hf", 0.4038, 0.114, 0.7003], ["Al", 0.9196, 0.1906, 0.7843], ["O", 0.619, 0.4876, 0.5776], ["Al", 0.1132, 0.9629, 0.2932], ["N", 0.5883, 0.2323, 0.5283], ["Al", 0.4228, 0.1818, 0.4902], ["O", 0.4005, 0.3178, 0.4587], ["Al", 0.8823, 0.95, 0.6001], ["Al", 0.8375, 0.9234, 0.7276], ["O", 0.7388, 0.5303, 0.6972], ["Al", 0.3075, 0.7227, 0.7269], ["N", 0.6889, 0.5793, 0.8145], ["O", 0.7467, 0.8759, 0.6635], ["Al", 0.2604, 0.7728, 0.3183], ["Al", 0.8019, 0.9172, 0.4723], ["O", 0.0715, 0.3595, 0.7924], ["O", 0.3595, 0.7993, 0.4573], ["N", 0.3796, 0.7313, 0.2734], ["Al", 0.7258, 0.9597, 0.8545], ["O", 0.3475, 0.5609, 0.468], ["O", 0.8207, 0.8815, 0.8833], ["O", 0.6589, 0.2978, 0.8655], ["O", 0.9558, 0.2257, 0.3316], ["O", 0.6514, 0.996, 0.2416], ["O", 0.6327, 0.8996, 0.3574], ["O", 0.4007, 0.0457, 0.4437], ["O", 0.9259, 0.8304, 0.7455], ["Hf", 0.6632, 0.0838, 0.5512], ["Hf", 0.8695, 0.7605, 0.8323], ["O", 0.2765, 0.9791, 0.6308], ["O", 0.8145, 0.7529, 0.5907], ["Hf", 0.5613, 0.4856, 0.75], ["Hf", 0.7387, 0.3193, 0.7098], ["Al", 0.5712, 0.3128, 0.5929], ["O", 0.7187, 0.9089, 0.7807], ["Al", 0.5639, 0.7385, 0.6534], ["O", 0.1109, 0.8049, 0.449], ["O", 0.7234, 0.4518, 0.4417], ["O", 0.446, 0.4916, 0.2711], ["Al", 0.6581, 0.6507, 0.5509], ["H", 0.6171, 0.0601, 0.2366], ["H", 0.4926, 0.3194, 0.2478], ["H", 0.3695, 0.728, 0.2306], ["H", 0.3314, 0.0984, 0.2411], ["H", 0.0107, 0.6565, 0.891], ["H", 0.2801, 0.8872, 0.8861], ["H", 0.887, 0.2102, 0.8808], ["H", 0.2923, 0.5407, 0.9052]]}, "definitions": "The barrier for holes is the channel's valence edge less the insulator's, and that for electrons is the insulator's conduction edge less the channel's. By our own rule, the glass's valence edge passes over one filled level for every 20 anions, which in oxides usually puts it 0.2 to 0.7 eV under the highest, and with nitrogen can put it further. Its conduction edge passes over up to as many empty levels that are spread over fewer than ten atoms.", "run_times": ["r²SCAN and HSE06 on the channel in our DFT code, 2 runs (3 to 12 atoms): 8 to 30 s each on 16 vCPUs (AMD EPYC, Intel Xeon).", "melt, quench and vibrations of the glass with PET-MAD, 6 runs (115 atoms): 2,195 to 2,621 s each on 4 vCPUs (AMD EPYC).", "r²SCAN relaxation of the glass in our DFT code, 6 runs (115 atoms): 187 to 512 s each on 16 vCPUs (AMD EPYC, Intel Xeon).", "levels of the glass in our DFT code, once with HSE06 and twice with dielectric-dependent PBE0, 6 runs (115 atoms): 289 to 539 s each on 16 vCPUs (AMD EPYC).", "melt and quench of the film with PET-MAD, 16 runs (144 atoms): 1,880 to 2,794 s each on 4 vCPUs (AMD EPYC).", "relaxation of the sheet on the film with PET-MAD and D3, 16 runs (180 atoms): 492 to 664 s each on 4 vCPUs (AMD EPYC).", "r²SCAN+rVV10 relaxation of the stack in our DFT code, 16 runs (180 atoms): 69 to 248 s each on 16 vCPUs (AMD EPYC, Intel Xeon)."]}